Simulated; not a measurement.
{"material": "amorphous SiO₂/largely crystalline HfO₂ with an oxide layer of 75% Ce and 25% Dy", "family": "dipole layers between amorphous silica and largely crystalline hafnia", "design": {"dopant": "Ce", "codopant": "Dy", "share": 25}, "added_cations_1e14_per_cm2": {"Ce": 5.44, "Dy": 1.81}, "method": "Learned potentials made this structure. NEP89 quenched the two films, and PET-MAD relaxed them, and then, with every mass set to 25 u, melted the middle of the stack at 5000 K, held it at 3200 K for 4.5 ps, cooled it to 1400 K in 9 ps and then to 100 K, and relaxed it. r²SCAN in our DFT code at 500 eV (PAW, Γ point, dipole correction) then relaxed it for up to 12 steps, towards 0.12 eV/Å. Atoms tagged 0 stayed where the potentials put them, and those tagged 2 moved as one body. The undoped stacks' and crystalline oxides' values were calculated beforehand in our DFT code, with the same PAW files. A threshold shift is the vacuum step of a blank, which is the same stack with a layer of HfO₂, less this stack's. The learned potential is poor for open 4f shells, so it melted Y in place of Dy, and only the DFT relaxation tells the two apart. There Dy is trivalent, with its 4f electrons held in the core, so their levels are left out of the gap.", "check_against_measurements": "This method missed its check: for six elements, differences between mean shifts were 0.32 V off, where 0.25 was allowed and predicting no change gives 0.44. That supports a large change's direction, and not its size. The other quantities are unchecked. No measured shift was compared for Ce. Measured with Dy alone, in other stacks: about −0.25 V from a 1 nm cap, of which an unknown share reached the interface (Van Elshocht et al., Journal of Vacuum Science and Technology B 27, 209, 2009).", "limits": "There is no silicon channel, gate metal or fixed charge, and the layer was put at the interface by hand. The potentials have no explicit long-range electrostatics. PET-MAD's energies favour large dipoles more than r²SCAN's do, so it probably exaggerates differences between layers. The slab's free faces can set its gap. The melt's height is fixed by an assumed volume for each oxide, which the added thickness mostly repeats.", "note": "This is one small glass. Its step scatters from glass to glass by 0.6 to 1.2 V, depending on the layer, so only the mean of many is a prediction. A state's shares are as our DFT code divides it among the atoms, and another division would give other shares.", "caution": "Some of these results are doubtful; see the notes after them.", "zero_of_the_shifts": "The blank only adds HfO₂ to HfO₂, which should shift nothing, yet its vacuum step lies 0.26 ± 0.05 V from that of the stack with no layer, for an unknown cause. So the zero of these shifts is unsure by about that much, and those from the blank were mostly more negative than the measured ones.", "threshold_shift_of_all_cells_V": {"mean": -0.391, "standard_error": 0.057, "cells": 126, "mean_from_the_stack_with_no_layer": -0.13}, "r2SCAN": {"vacuum_step_hafnia_less_silica_eV": -0.955, "slab_gap_eV": 1.529, "highest_filled_state_shares": {"O": 0.95, "Si": 0.0, "Hf": 0.03, "Dy": 0.01, "Ce": 0.01}, "lowest_empty_state_shares": {"O": 0.05, "Si": 0.0, "Hf": 0.0, "Dy": 0.0, "Ce": 0.94}, "threshold_shift_V": -0.874, "largest_force_left_eV_per_angstrom": 0.211, "dopants": {"Ce": {"effective_coordination_number": 5.23, "oxygen_bond_angstrom": 2.238, "share_of_its_oxygens_on_Si": 0.32, "share_of_its_oxygens_on_Hf": 0.65}, "Dy": {"effective_coordination_number": 4.92, "oxygen_bond_angstrom": 2.253, "share_of_its_oxygens_on_Si": 0.3, "share_of_its_oxygens_on_Hf": 0.4}}, "Si_O_Si_bridges": 41, "oxygens_on_one_Si": 14, "O_O_bonds": 0}, "structure_from_the_learned_potentials": {"cell_angstrom": [10.5, 10.5, 29.0], "elements": "O O Si O O Si O O O O Si Si O Si O O Si Si Si O Si O O O Si Si O O O O Si Si O O O O Si O O O O O Si O Si Si O Si O O O O Si O O O O O O O O Si O Si Si Si O O Si O O O O O Hf O O O O O O Hf Hf Hf Hf O Hf Hf O O O O O O O Hf O Hf O O O O O O Hf O Hf Hf O O Hf O Hf O O O O O Hf Hf Hf O O Hf O O O Hf O O O Hf Hf O O Hf O O O O Hf Hf O O Dy O Ce O O O O O O Dy O Ce O O O Ce O Ce O Ce O O Ce", "tags": "10011100110111100111001010010100011010000001010000110001011001111111010121122121211112211111222221211221122211222122111111112222111221221211222211111111111111111111111", "positions_angstrom": [[1.873, 4.442, 9.262], [4.109, 6.675, 7.184], [1.584, 4.051, 7.707], [7.946, 2.635, 11.82], [4.091, 10.05, 12.164], [0.523, 3.611, 12.408], [2.352, 7.379, 5.431], [8.678, 5.124, 7.324], [2.909, 2.188, 9.737], [8.776, 3.388, 9.396], [1.629, 8.667, 6.151], [8.752, 7.621, 13.332], [10.082, 7.835, 14.232], [1.586, 8.839, 9.362], [9.115, 0.141, 11.577], [1.655, 8.47, 7.778], [7.398, 9.168, 8.24], [0.82, 8.836, 14.503], [8.056, 1.098, 12.295], [2.067, 3.848, 11.751], [3.836, 0.393, 6.009], [2.869, 3.189, 7.239], [6.506, 0.528, 12.122], [0.127, 3.354, 7.543], [1.168, 3.855, 15.424], [7.943, 5.652, 5.96], [7.91, 9.407, 5.14], [0.057, 9.171, 9.867], [6.96, 10.434, 7.32], [2.242, 7.71, 10.27], [5.672, 6.67, 7.604], [6.789, 10.482, 5.699], [5.194, 10.15, 5.459], [2.444, 10.226, 9.561], [5.27, 6.75, 10.883], [5.534, 3.272, 6.365], [9.194, 9.254, 10.722], [0.074, 8.82, 5.663], [6.182, 8.06, 8.299], [6.534, 6.389, 6.272], [7.602, 4.289, 5.088], [2.514, 9.981, 5.757], [3.943, 3.288, 6.01], [4.967, 0.693, 9.978], [9.007, 8.393, 5.866], [4.96, 0.793, 11.599], [3.984, 0.674, 7.614], [2.973, 6.073, 6.178], [8.116, 2.613, 6.991], [3.692, 1.853, 5.255], [9.822, 4.365, 11.574], [4.366, 4.329, 10.51], [9.042, 3.619, 7.839], [3.614, 4.779, 5.356], [7.008, 1.477, 5.055], [0.518, 4.174, 13.931], [8.846, 6.849, 5.313], [0.416, 2.015, 12.468], [7.101, 4.818, 10.817], [8.65, 8.45, 7.464], [5.913, 5.393, 8.572], [3.563, 0.818, 9.16], [8.203, 1.142, 13.898], [8.418, 3.88, 10.881], [2.862, 3.703, 10.298], [5.665, 5.363, 10.214], [9.289, 7.833, 18.129], [4.227, 2.081, 12.239], [7.038, 2.917, 5.825], [7.908, 9.426, 9.734], [1.665, 5.462, 6.929], [1.803, 8.325, 15.695], [0.571, 5.96, 23.939], [6.915, 5.387, 16.064], [3.388, 4.214, 19.714], [8.212, 7.701, 21.93], [5.491, 0.706, 22.125], [0.484, 2.551, 16.16], [8.256, 2.449, 23.884], [3.821, 9.483, 20.276], [0.566, 2.46, 23.944], [10.379, 9.542, 18.787], [3.089, 7.64, 19.726], [8.138, 7.512, 19.783], [3.795, 8.195, 15.952], [0.564, 9.463, 23.945], [6.964, 4.2, 23.512], [6.308, 9.638, 17.705], [6.285, 8.02, 16.357], [4.771, 10.124, 16.247], [9.666, 2.44, 20.233], [7.551, 10.496, 16.194], [8.212, 4.198, 21.926], [8.256, 9.446, 23.89], [5.491, 4.206, 22.122], [1.714, 7.711, 23.516], [0.241, 0.708, 22.128], [9.36, 1.092, 15.73], [2.962, 7.717, 21.929], [4.432, 2.362, 20.35], [7.576, 0.04, 18.973], [8.212, 0.698, 21.932], [5.491, 7.709, 22.124], [7.02, 2.956, 19.398], [3.102, 0.856, 19.664], [0.239, 7.71, 22.129], [4.376, 2.456, 22.411], [6.962, 7.701, 23.515], [9.359, 9.176, 20.375], [3.098, 0.856, 14.666], [1.712, 0.71, 23.519], [8.261, 5.945, 23.885], [9.627, 2.455, 22.413], [4.353, 6.025, 20.248], [5.815, 2.454, 23.939], [3.007, 9.462, 23.889], [6.407, 8.108, 19.032], [5.609, 2.434, 14.877], [8.582, 4.113, 19.767], [0.505, 2.209, 18.53], [6.305, 6.805, 14.647], [1.722, 8.983, 13.136], [1.357, 8.185, 18.847], [6.486, 1.251, 20.0], [2.962, 4.209, 21.926], [3.012, 5.961, 23.88], [3.009, 2.464, 23.888], [9.629, 5.955, 22.413], [2.051, 5.726, 19.265], [4.836, 8.297, 14.132], [9.952, 0.62, 17.591], [9.625, 9.458, 22.416], [6.96, 0.701, 23.516], [2.48, 1.407, 17.807], [5.818, 5.954, 23.936], [4.379, 5.957, 22.407], [1.942, 2.86, 19.758], [0.241, 4.205, 22.128], [10.023, 4.085, 18.325], [5.811, 5.034, 13.648], [1.716, 4.208, 23.514], [4.374, 9.458, 22.414], [5.814, 9.454, 23.942], [2.962, 0.715, 21.932], [3.953, 4.057, 13.406], [4.354, 4.092, 17.982], [6.16, 10.258, 14.525], [3.975, 7.811, 17.935], [1.007, 5.211, 16.285], [8.383, 2.81, 16.015], [1.106, 0.367, 19.625], [5.098, 0.64, 18.62], [8.122, 6.181, 13.682], [3.986, 2.033, 16.428], [2.756, 3.526, 15.179], [0.35, 6.14, 18.049], [9.056, 8.013, 11.763], [7.482, 8.549, 13.849], [3.162, 6.078, 12.998], [3.564, 7.7, 12.005], [0.231, 10.351, 14.752], [7.312, 3.722, 14.597], [9.537, 5.979, 20.282], [2.136, 0.691, 13.032], [7.344, 5.68, 19.077], [4.445, 6.321, 15.783], [5.632, 6.008, 17.742]]}, "structure_after_r2SCAN": {"cell_angstrom": [10.5, 10.5, 29.0], "elements": "O O Si O O Si O O O O Si Si O Si O O Si Si Si O Si O O O Si Si O O O O Si Si O O O O Si O O O O O Si O Si Si O Si O O O O Si O O O O O O O O Si O Si Si Si O O Si O O O O O Hf O O O O O O Hf Hf Hf Hf O Hf Hf O O O O O O O Hf O Hf O O O O O O Hf O Hf Hf O O Hf O Hf O O O O O Hf Hf Hf O O Hf O O O Hf O O O Hf Hf O O Hf O O O O Hf Hf O O Dy O Ce O O O O O O Dy O Ce O O O Ce O Ce O Ce O O Ce", "tags": "10011100110111100111001010010100011010000001010000110001011001111111010121122121211112211111222221211221122211222122111111112222111221221211222211111111111111111111111", "positions_angstrom": [[1.898, 4.414, 9.267], [4.109, 6.675, 7.184], [1.584, 4.051, 7.707], [8.087, 2.506, 11.855], [4.305, 9.95, 12.256], [0.621, 3.434, 12.38], [2.352, 7.379, 5.431], [8.678, 5.124, 7.324], [2.903, 2.138, 9.74], [8.819, 3.314, 9.392], [1.629, 8.667, 6.151], [8.804, 7.428, 13.17], [10.18, 7.644, 14.006], [1.626, 8.787, 9.355], [9.22, 0.013, 11.548], [1.655, 8.47, 7.778], [7.398, 9.168, 8.24], [0.954, 8.588, 14.321], [8.157, 0.943, 12.272], [2.133, 3.804, 11.756], [3.836, 0.393, 6.009], [2.869, 3.189, 7.239], [6.593, 0.475, 12.093], [0.127, 3.354, 7.543], [1.276, 3.359, 15.364], [7.943, 5.652, 5.96], [7.91, 9.407, 5.14], [0.097, 9.108, 9.813], [6.96, 10.434, 7.32], [2.29, 7.614, 10.197], [5.672, 6.67, 7.604], [6.789, 10.482, 5.699], [5.194, 10.15, 5.459], [2.532, 10.137, 9.599], [5.378, 6.628, 10.962], [5.534, 3.272, 6.365], [9.235, 9.159, 10.654], [0.074, 8.82, 5.663], [6.182, 8.06, 8.299], [6.534, 6.389, 6.272], [7.602, 4.289, 5.088], [2.514, 9.981, 5.757], [3.943, 3.288, 6.01], [4.983, 0.68, 10.009], [9.007, 8.393, 5.866], [5.031, 0.758, 11.632], [3.984, 0.674, 7.614], [2.973, 6.073, 6.178], [8.116, 2.613, 6.991], [3.692, 1.853, 5.255], [9.917, 4.207, 11.574], [4.408, 4.252, 10.477], [9.042, 3.619, 7.839], [3.614, 4.779, 5.356], [7.008, 1.477, 5.055], [0.557, 3.87, 13.955], [8.846, 6.849, 5.313], [0.633, 1.828, 12.384], [7.154, 4.669, 10.788], [8.65, 8.45, 7.464], [5.913, 5.393, 8.572], [3.585, 0.783, 9.174], [8.366, 0.896, 13.86], [8.487, 3.766, 10.895], [2.894, 3.659, 10.288], [5.726, 5.264, 10.217], [9.48, 7.263, 18.016], [4.272, 1.998, 12.33], [7.038, 2.917, 5.825], [7.925, 9.429, 9.72], [1.665, 5.462, 6.929], [1.933, 7.925, 15.448], [0.803, 5.374, 23.811], [7.083, 4.888, 15.871], [3.593, 3.634, 19.621], [8.443, 7.115, 21.803], [5.723, 0.12, 21.998], [0.603, 2.066, 16.081], [8.487, 1.863, 23.757], [4.043, 8.88, 20.113], [0.798, 1.874, 23.816], [10.59, 8.97, 18.661], [3.305, 7.033, 19.602], [8.331, 6.956, 19.664], [3.876, 7.558, 15.779], [0.796, 8.877, 23.818], [7.195, 3.614, 23.384], [6.473, 9.04, 17.558], [6.383, 7.332, 16.265], [4.885, 9.378, 16.229], [9.884, 1.864, 20.113], [7.63, 9.958, 16.094], [8.443, 3.612, 21.799], [8.487, 8.86, 23.763], [5.722, 3.62, 21.994], [1.945, 7.125, 23.389], [0.472, 0.122, 22.0], [9.356, 0.582, 15.722], [3.193, 7.131, 21.802], [4.653, 1.792, 20.219], [7.742, -0.639, 18.913], [8.443, 0.112, 21.804], [5.722, 7.123, 21.996], [7.251, 2.337, 19.26], [3.314, 0.271, 19.533], [0.47, 7.124, 22.002], [4.607, 1.87, 22.284], [7.194, 7.115, 23.387], [9.602, 8.584, 20.252], [3.531, 0.292, 14.728], [1.943, 0.124, 23.392], [8.492, 5.359, 23.758], [9.858, 1.869, 22.286], [4.6, 5.431, 20.107], [6.046, 1.868, 23.811], [3.238, 8.876, 23.762], [6.573, 7.458, 18.874], [5.883, 1.669, 14.997], [8.776, 3.526, 19.655], [0.702, 1.636, 18.426], [6.457, 6.365, 14.445], [1.848, 8.916, 12.99], [1.571, 7.596, 18.705], [6.694, 0.644, 19.883], [3.194, 3.623, 21.798], [3.244, 5.375, 23.753], [3.241, 1.878, 23.76], [9.86, 5.369, 22.285], [2.219, 5.149, 19.318], [4.941, 7.888, 14.011], [10.099, 0.078, 17.53], [9.856, 8.872, 22.289], [7.192, 0.115, 23.389], [2.672, 0.833, 17.686], [6.05, 5.368, 23.808], [4.61, 5.371, 22.28], [2.16, 2.269, 19.64], [0.472, 3.619, 22.0], [10.231, 3.52, 18.234], [6.012, 4.521, 13.496], [1.948, 3.622, 23.387], [4.606, 8.872, 22.287], [6.045, 8.868, 23.815], [3.193, 0.129, 21.805], [3.913, 4.214, 13.463], [4.472, 3.539, 17.818], [6.002, 9.945, 14.395], [4.069, 7.015, 17.741], [1.383, 4.66, 16.302], [8.494, 2.338, 16.061], [1.324, -0.226, 19.498], [5.306, 0.085, 18.484], [8.252, 5.938, 13.461], [4.154, 1.678, 16.423], [2.801, 2.886, 14.905], [0.556, 5.568, 18.048], [9.06, 7.862, 11.606], [7.518, 8.277, 13.747], [3.076, 6.096, 12.938], [3.635, 7.685, 11.896], [0.407, 10.076, 14.732], [7.433, 3.196, 14.561], [9.735, 5.418, 20.151], [2.32, 0.65, 13.27], [7.582, 5.097, 18.923], [4.516, 5.685, 15.36], [5.87, 5.463, 17.618]]}, "notes_on_the_results": {"known_limit": "Where our DFT code holds a lanthanide's 4f shell in the core, it uses pslibrary's PAW files with an added f projector. That projector was set by agreement with VASP, so a repeat in VASP isn't wholly independent. "}, "run_times": ["melt and quench of 2 cells with the learned potential PET-MAD, 64 runs (167 atoms): 2,269 to 6,037 s each on 4 vCPUs (AMD EPYC, Intel Xeon).", "r²SCAN relaxation in our DFT code, 127 runs (167 atoms): 453 to 4,989 s each on 16 vCPUs (AMD EPYC, Intel Xeon).", "HSE06 single point in our DFT code, 4 runs (167 atoms): 740 to 1,771 s each on 16 vCPUs (Intel Xeon).", "r²SCAN relaxation in our DFT code, with no result as it passed its time limit: 21,604 s on 16 vCPUs (Intel Xeon)."]}